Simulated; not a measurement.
{"formula": "LiNbCl6", "space_group": "R-3", "property": "point defect", "of": {"defect": "interstitial Li"}, "method": {"name": "r²SCAN+rVV10 supercell at one k-point, searched from several starting structures in PBEsol, corrected for its size, and set against HSE06's band edges", "program": "VASP 6.6.1, with our DFT code for the band edges and the permittivity, and pydefect 0.10.1 for the correction"}, "notes": ["Charges from +1 to −1 were calculated, in a supercell of 48 atoms whose images lie 10.9 Å apart. There, at one mean-value k-point, away from Γ, VASP relaxed six defect structures with PBEsol, and then, with r²SCAN+rVV10, the best at each charge that the defect held. A relaxation stops, often at its first step in the second functional, once it is predicted to gain under 4 meV more in the first or 8 meV in the second, and that gain is counted. One that runs out of steps may have up to 50 meV left. The size correction (after Kumagai and Oba) uses a static permittivity of 13.7 to 18.7 by axis.", "Only its likeliest places were calculated, so a lower one may have been missed. Only the nearest neighbours are listed, so longer bonds may be left out. HSE06 often makes so wide a gap too narrow, by a few tenths of an eV or, in the widest, by over 2 eV, so levels may lie further from one edge or both than is given, and one just inside the true gap may be missed. The edges' error also passes into the formation energies of charged states, and of those with a shallow or localised carrier.", "The remaining notes are on the crystal's structure and ground state.", "The gap of a halide in r²SCAN+rVV10 is typically 25 to 35% too narrow, by our tests."], "caution": "Some of these results are doubtful; see the notes after them.", "values": {"host_band_gap_eV": 3.13, "stable_charges": [1, 0], "further_charges_may_be_stable": true, "transition_levels": [{"charges": "+1/0", "above_valence_band_eV": 2.42, "below_conduction_band_eV": 0.71, "kind": "electron localised at the defect"}], "formation_energy_with_fermi_level_at_valence_band_top_eV": {"+1": -2.49, "0": -0.07}, "formation_energy_with_fermi_level_in_mid_gap_eV": -0.93, "growth_for_these_energies": {"favours_the_defect": "most", "chemical_potentials_from_elements_at_0_K_eV": {"Li": -2.87}, "in_equilibrium_with": ["the phases into which the crystal would decompose, in its place", "solid LiCl from the Materials Project", "solid NbCl₅ from the Materials Project", "solid NbCl₄ from the Materials Project"]}, "opposite_growth": {"chemical_potentials_from_elements_at_0_K_eV": {"Li": -3.05}, "in_equilibrium_with": ["the phases into which the crystal would decompose, in its place", "Cl₂ gas at 1000 K and 1 bar", "solid LiCl from the Materials Project"], "adds_to_formation_energy_eV": 0.18}, "unpaired_electrons": {"+1": 0, "0": 1}, "capture_of_a_carrier": {"charge_before": 0, "captures": "hole", "zero_phonon_line_eV": 2.42, "relaxation_energy_eV": 0.56, "mean_phonon_energy_meV": 41, "huang_rhys_factor": 13.7, "classical_barrier_to_nonradiative_capture_eV": 1.55, "emission_peak_if_radiative_eV": 1.86, "emission_width_at_300_K_eV": 0.44}}, "structure": {"cell": {"a": 6.137, "c": 16.871}, "sites": [["Li", "3a", 0, 0, 0], ["Nb", "3b", 0, 0, 0.5], ["Cl", "18f", 0, 0.3153, 0.5805]], "relaxed_in": "r²SCAN+rVV10", "starting_structure": "a calculated one from the Alexandria database"}, "ground_state": {"method": "r²SCAN+rVV10", "program": "our DFT code", "energy_above_hull_meV_per_atom": 21, "magnetic_order": "none"}, "notes_on_the_results": {"notes": ["The perfect crystal gains by a distortion that a defect or a carrier set off in another calculation, so it is probably unstable at 0 K, and these numbers are for the undistorted form.", "Aligned by the mean electrostatic potential, HSE06's valence-band top lies 0.51 eV below r²SCAN+rVV10's, and its conduction-band bottom 0.28 eV above r²SCAN+rVV10's, whose gap is 2.33 eV with the supercell's settings. Unless it is said below, a deep level stays put while those edges move, so its depth changes by that edge's shift.", "At the level (+1/0) the electron is localised on a single Nb (one with 6 Cl neighbours). Its energy is taken from the orbital that it fills, in the distorted cell with that orbital empty, since r²SCAN would spread it out, and moves with the conduction-band bottom from r²SCAN to HSE06. It isn't known whether the defect can turn negative, since no starting structure put a second electron into the first one's distortion.", "At a charge of +1, it has 6 Cl at 2.42 to 2.55 Å. At a charge of 0 the defect has the localised electron. 79% of its orbital is on one Nb. The Nb's 6 bonds to Cl, of 2.33 to 2.45 Å, lengthen by between 0.02 and 0.07 Å. Farther out, two Li at 4.57 Å move most, by 0.15 to 0.19 Å inwards.", "These energies put the crystal 21 meV per atom above its competing phases of other formulas, which is within the functional's error, so it is taken as level with them, which narrows the chemical potentials' range or fixes them. From its element at 0 K, whatever else that would form, it costs 2.87 eV less.", "At a charge of 0 the defect can capture a hole from the valence-band top, which frees 2.42 eV. The atoms then move, by 2.0 amu^½ Å in mass-weighted distance, and give 0.56 eV to phonons, so the emission peaks at 1.86 eV. Of that relaxation, 0.29 eV is the correction for the cell's size, mostly for the ions' polarisation beyond it. The motion and its forces are only those within the cell. By the forces that set off that motion, the phonons' mean energy is 41 meV, and so the Huang–Rhys factor is 14. That makes the band 0.36 eV wide at half its height in the cold, and 0.44 eV at 300 K. The two states' parabolas cross 1.6 eV up, which is the classical barrier to capture without light. Any error in HSE06's gap passes into these energies. Stiff modes rule the phonons' mean energy, so the Huang–Rhys factor is a lower bound. The hole is taken from its band's edge, though by this method it first traps itself in this crystal, by 0.72 eV, which would lower the zero-phonon line by as much. In our tests in GaN, this method's emission peaks were 0.15 to 0.9 eV too low.", "By this method an electron also traps itself in the perfect crystal, by 0.26 eV, so no more than the rest of its depth binds it to the defect.", "Cl₂ is taken as no richer than at 1000 K and 1 bar, and all else is at 0 K. With the Fermi level less than 2.49 eV above the valence-band top its energy is below zero, so it would form until it had pushed the Fermi level back. When neutral it costs about nothing, so it mixes freely with the host."], "on_the_method": {"known_error": "This sort of defect wasn't checked systematically, but donors' levels deeper than 0.1 eV were 0.4 eV from measured ones on average, and anion vacancies' 0.6 eV; formation energies were 0.5 eV off for Schottky and Frenkel pairs, nearly all in halides, and a like calculation of neutral oxygen vacancies was 0.8 eV off."}}, "run_times": {"this_property": ["Our DFT code, r²SCAN single point, 2 runs (8 atoms): 3 s (4×4×4 k-mesh) and 5 s (6×6×6 k-mesh) on 4 vCPUs (Intel Xeon).", "Our DFT code, r²SCAN single point with band energies, 4 runs (8 atoms): from 4 s (4×4×4 k-mesh, bands at 26 k-points) to 5 s (4×4×4 k-mesh, bands at 30 k-points) on 4 vCPUs (Intel Xeon), summing to 18 s.", "Our DFT code, HSE06 single point with band energies (8 atoms, 4×4×4 k-mesh, bands at 3 k-points): 22 s on 16 vCPUs (AMD EPYC).", "Our DFT code, r²SCAN DFPT Γ-point phonons, permittivity and Born charges with their ground state (8 atoms, 98 k-points, further k-points of its own for the field's response): 18 s on 16 vCPUs (AMD EPYC).", "pydefect, finite-size charge corrections, 10 runs: 2 to 3 s each on 4 vCPUs (AMD EPYC), summing to 22 s.", "Its runs, timed or not, include those on the perfect crystal, and any on an element, but not those behind its hull of competing phases."]}}